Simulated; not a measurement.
{"formula": "CoIn8", "space_group": "P-62m", "property": "magnetic ground state among collinear orders", "method": {"name": "r²SCAN", "program": "dft", "known_error": "On metals of V to Ni other than oxides and halides in our tests, it told rightly whether a magnet has a net moment or is an antiferromagnet in 82 of 96, made strong magnets' net moments 14% too large on average, and gave moments to 13 of 22 that have no magnetic order. Its competing phases and elements may have used any of our builds. Put on one zero, their energies agreed within 0.13 meV per atom in nine of ten, but about one magnetic run in fifty ended in another state."}, "notes": ["The moments are spins alone, and a site's is that within a sphere whose radius is about 0.4 of its atom's shortest bond.", "r²SCAN puts the magnetic metals Cr, Fe and Co too low in energy beside many of their compounds, so one that has been made can seem unstable, most of all where that element is among its competing phases.", "Plain r²SCAN's moments in the antiferromagnetic metals that we tested were about right where the measured ones are large, but 1 to 2 μB too high where those are about 2 μB or less. Plain r²SCAN also gives moments, small or large, to many metals that have no magnetic order."], "caution": "Some of these results are doubtful; see the notes after them.", "structure": {"cell": {"a": 7.754, "c": 4.054}, "sites": [["Co", "1a", 0, 0, 0], ["In", "2d", "1/3", "2/3", 0.5], ["In", "3f", 0.3523, 0, 0], ["In", "3g", 0.7638, 0, 0.5]], "relaxed_in": "r²SCAN", "starting_structure": "a calculated one from the Alexandria database"}, "values": {"magnetic_order": "antiferromagnetic", "kind_of_order_is_decided_in_this_method": false, "net_moment_μB_per_formula_unit": 0.0, "site_moments_μB": {"Co": [0.63, -0.63]}, "list_of_orders": [{"order": "the ground state's order (spins opposed in all of the Co–Co pairs at 4.01 Å)", "energy_meV_per_magnetic_atom": -5.4}, {"order": "no moments", "energy_meV_per_magnetic_atom": 0}]}, "ground_state": {"method": "r²SCAN", "program": "dft", "energy_above_hull_meV_per_atom": 58}, "notes_on_the_results": {"notes": ["By their coarse meshes of k-points, the list's energies can be several meV off.", "The magnetic order is undecided, since the lowest states are too close to rank with confidence. The values are for one of them. Spins are opposed in all of the Co–Co pairs at 4.05 Å. The spins form alternating (001) layers, 4.1 Å apart. Only some starts reach its moments, and DFT often gives such a metal moments that the real one lacks, so this one's may not be real.", "This is the lowest state found from six collinear starts. The list's distances and energies, per Co, are from rougher runs with fewer k-points, on the structure relaxed from parallel spins. With the two compared states relaxed and with the full k-points, this state lies 3.5 meV per Co below the state without moments."]}}